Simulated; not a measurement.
{"formula": "SiTe", "space_group": "Cmc2_1", "property": "infrared spectrum", "method": {"name": "r²SCAN+rVV10, from the harmonic vibrations at Γ and the Born charges, with the response to a field in r²SCAN", "program": "dft", "known_error": "In our tests of r²SCAN on 200 measured infrared and Raman lines of 41 crystals, half of the frequencies were within 1.6% and nine in ten within 7%, soft ones worst, but no intensity was compared with a measurement."}, "notes": ["Only a few kinds of bond are examined in naming a mode's motion, so it may also stretch others.", "The lines are at their harmonic, transverse frequencies. Stability away from Γ wasn't calculated. Intensities are areas, averaged over directions and for a mole of the formula as it's written. A relative one has the largest as 100, and is null where symmetry forbids the line. Brackets give the direction of the field that is absorbed. Only the main shares of the kinetic energy are given.", "The values leave out spin–orbit coupling.", "The remaining notes are on the crystal's structure and ground state.", "Without spin–orbit coupling, a narrow gap in r²SCAN+rVV10 of a compound of Sb, Te, Hg or Tl can be too wide as well as too narrow."], "values": {"infrared_active_lines": 7, "strongest_line_cm-1": 306, "its_intensity_km_per_mol": 186, "total_intensity_km_per_mol": 253, "highest_polar_longitudinal_frequency_cm-1": 510, "lines": [{"frequency_cm-1": 58, "symmetry": "B2 (∥ b)", "relative_intensity": 0, "raman_active": true, "kinetic_energy": "Te 99%"}, {"frequency_cm-1": 69, "symmetry": "A1 (∥ c)", "relative_intensity": 13, "raman_active": true, "kinetic_energy": "Si 52%, Te 48%"}, {"frequency_cm-1": 88, "symmetry": "A2", "relative_intensity": null, "raman_active": true, "kinetic_energy": "Te 87%"}, {"frequency_cm-1": 135, "symmetry": "A1 (∥ c)", "relative_intensity": 3, "raman_active": true, "kinetic_energy": "Te 66%, Si 34%"}, {"frequency_cm-1": 306, "symmetry": "B1 (∥ a)", "relative_intensity": 100, "raman_active": true, "kinetic_energy": "Si 82%, Te 18%"}, {"frequency_cm-1": 312, "symmetry": "A2", "relative_intensity": null, "raman_active": true, "kinetic_energy": "Si 87%"}, {"frequency_cm-1": 340, "symmetry": "B2 (∥ b)", "relative_intensity": 6, "raman_active": true, "kinetic_energy": "Si 82%, Te 18%"}, {"frequency_cm-1": 440, "symmetry": "A1 (∥ c)", "relative_intensity": 5, "raman_active": true, "kinetic_energy": "Si 96%"}, {"frequency_cm-1": 508, "symmetry": "B2 (∥ b)", "relative_intensity": 8, "raman_active": true, "kinetic_energy": "Si 99%", "motion": "stretches Si–Si"}]}, "structure": {"cell": {"a": 3.839, "b": 14.692, "c": 4.066}, "sites": [["Si", "4a", 0, 0.0414, 0], ["Te", "4a", 0, 0.3496, 0.3936]], "relaxed_in": "r²SCAN+rVV10", "starting_structure": "a calculated one from the Alexandria database"}, "ground_state": {"method": "r²SCAN+rVV10", "program": "dft", "energy_above_hull_meV_per_atom": 58, "magnetic_order": "none"}, "notes_on_the_results": {"notes": ["By symmetry, the optical modes are 2A2, seen in Raman spectra alone; and 3A1 + B1 + 3B2, seen in both Raman and infrared spectra.", "The Born charges, as means over directions and each element's atoms, are 1.18 for Si and −1.18 for Te. A line's dipole needn't follow from the mean Born charges, since their principal values run from 0.17 to 2.10 for Si and from −2.10 to −0.47 for Te."]}, "run_times": {"this_property": ["r²SCAN+rVV10 finite-difference Γ-point phonons with their ground state (4 atoms, 336 k-points): 23 s on 16 vCPUs (AMD EPYC).", "r²SCAN DFPT permittivity and Born charges with their ground state (4 atoms, 336 k-points, further k-points of its own for the field's response): 66 s on 4 vCPUs (Intel Xeon 6975P-C).", "Together these used 11 vCPU-minutes."]}}